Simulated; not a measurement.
{"formula": "ZnCN3H6I3", "space_group": "P1", "property": "band gap", "method": {"name": "HSE06, without phonons or spin–orbit coupling, but for the values that name the coupling", "program": "dft", "known_error": "In our tests on 150 semiconductors to which it gave 1 to 4 eV, HSE06 missed the measured gap by 0.3 eV on average, and was up to about 1 eV too narrow in ionic ones."}, "notes": ["The change that spin–orbit coupling makes to the gap is from HSE06 made self-consistent with it.", "In our tests on 16 gaps under 4 eV, HSE06 with the coupling was 0.2 eV narrower than measured on average, and it can be 1 eV narrower in an ionic crystal.", "Coordinates of k are in the reciprocal axes of the conventional cell."], "caution": "The crystal's structure or ground state is in some doubt; see the notes after the results.", "structure": {"cell": {"a": 4.183, "b": 7.843, "c": 7.665, "alpha": 81.76, "beta": 93.23, "gamma": 89.77}, "sites": [["Zn", "1a", 0, 0, 0], ["C", "1a", 0.4574, 0.5697, 0.5632], ["N", "1a", 0.3345, 0.5212, 0.7185], ["N", "1a", 0.5244, 0.7341, 0.5116], ["N", "1a", 0.5162, 0.4526, 0.4596], ["H", "1a", 0.4444, 0.8281, 0.5763], ["H", "1a", 0.3097, 0.6036, 0.8069], ["H", "1a", 0.2702, 0.3973, 0.7525], ["H", "1a", 0.6155, 0.7695, 0.3927], ["H", "1a", 0.589, 0.4894, 0.3367], ["H", "1a", 0.4929, 0.3259, 0.5034], ["I", "1a", 0.0223, 0.0804, 0.6635], ["I", "1a", -0.0317, 0.6732, 0.0913], ["I", "1a", 0.5146, 0.1459, 0.1402]], "relaxed_in": "r²SCAN+rVV10", "starting_structure": "a calculated one from the Alexandria database"}, "values": {"band_gap_eV": 3.69, "gap_type": "indirect, but nearly direct", "valence_top_at": "zone-boundary point k = (0, 0, 0.5)", "conduction_bottom_at": "Γ", "least_direct_gap_eV": 3.7, "least_direct_gap_at": "Γ", "band_gap_with_spin_orbit_eV": 3.52, "gap_type_with_spin_orbit": "direct, or nearly so", "least_direct_gap_with_spin_orbit_eV": 3.52}, "ground_state": {"method": "r²SCAN+rVV10", "program": "dft", "energy_above_hull_meV_per_atom": 18, "band_gap_eV": 3.06, "band_gap_with_spin_orbit_eV": 2.93, "magnetic_order": "none"}, "notes_on_the_results": {"notes": ["The remaining notes are on the crystal's structure and ground state.", "The crystal's relaxation moved far from the starting structure."]}, "run_times": {"this_property": ["HSE06 single point with band energies, 2 runs (14 atoms): 18 s (16 k-points, bands at 1 k-point) and 20 s (30 k-points, bands at 3 k-points) on 16 vCPUs (Intel Xeon).", "HSE06+SOC single point with band energies (14 atoms, 16 k-points, bands at 1 k-point): 39 s on 16 vCPUs (AMD EPYC).", "Together these used 21 vCPU-minutes."]}}